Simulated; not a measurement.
{"formula": "NaSbSe2", "space_group": "C2/c", "property": "relaxed structure and formation energy", "method": {"name": "r²SCAN+rVV10", "program": "dft"}, "notes": ["A learned potential took the relaxation's first steps, and DFT finished it. No distortion of lower symmetry was looked for, except any that an order of spins or orbitals brings, so the crystal may be unstable against one.", "The values with spin–orbit coupling rest on a further run, with no atom moved. All the others leave it out.", "The hull is built from a list of measured and predicted phases of these elements, in the same method. Most of those were relaxed by a learned potential and then loosely by DFT, which in a few left the potential's cell as it was.", "The formation energy is relative to bcc Na, rhombohedral Sb and trigonal Se.", "Without spin–orbit coupling, a narrow gap in r²SCAN+rVV10 of a compound of Sb, Te, Hg or Tl can be too wide as well as too narrow."], "caution": "Some of these results are doubtful; see the notes after them.", "structure": {"cell": {"a": 8.36, "b": 8.52, "c": 7.147, "beta": 123.85}, "sites": [["Na", "4e", 0, 0.136, 0.25], ["Sb", "4e", 0, 0.6003, 0.25], ["Se", "8f", 0.2311, 0.4018, 0.2384]], "relaxed_in": "r²SCAN+rVV10", "before_relaxation": {"source": "a calculated one from the Alexandria database", "space_group": "C2/c", "cell": {"a": 8.424, "b": 8.697, "c": 7.24, "beta": 122.98}, "sites": [["Na", "4e", 0, 0.1348, 0.25], ["Sb", "4e", 0, 0.5962, 0.25], ["Se", "8f", 0.2295, 0.3997, 0.232]]}}, "values": {"formation_energy_eV_per_atom": -0.751, "energy_above_hull_meV_per_atom": 0, "cohesive_energy_eV_per_atom": 3.08, "band_gap_eV": 0.56, "gap_is_direct": false, "least_direct_gap_eV": 0.63, "density_g_per_cm3": 4.76, "volume_Å3_per_atom": 26.42, "magnetic_order": "none", "formation_energy_with_spin_orbit_eV_per_atom": -0.746, "band_gap_with_spin_orbit_eV": 0.53, "least_direct_gap_with_spin_orbit_eV": 0.55, "dimensions_of_bonding": 3, "is_polar": false, "nearest_neighbours_Å": {"Sb–Se": 2.6, "Na–Se": 2.97}, "neighbours": {"Na": "6 Se (2 at 2.97, 2 at 3.01 and 2 at 3.06 Å) [NaSe₆ octahedron, angles 82 to 96°]", "Sb": "6 Se (2 at 2.60, 2 at 2.90 and 2 at 3.38 Å)", "Se": "3 Sb (1 at 2.60, 1 at 2.90 and 1 at 3.38 Å) and 3 Na (1 at 2.97, 1 at 3.01 and 1 at 3.06 Å)"}, "shortest_distances_of_other_pairs_Å": {"Na–Sb": 3.96, "Sb–Sb": 3.96}, "lowest_mixture_of_other_formulas": [{"formula": "Na3SbSe3", "space_group": "P2_13", "share_of_atoms": 0.583, "formation_energy_eV_per_atom": -0.987, "structure_is_from": "the Materials Project"}, {"formula": "Sb2Se3", "space_group": "Pnma", "share_of_atoms": 0.417, "formation_energy_eV_per_atom": -0.289, "structure_is_from": "the Materials Project"}], "energy_above_that_mixture_meV_per_atom": -55}, "measured": ["Measured on NaSbSe2 (Fm-3m): band gap 1.3 eV (298 K, approximate).", "Measured on NaSbSe2 (β, NaCl type, high-temperature modification, Fm-3m): density 4.73 g/cm³ (X-ray density).", "Measured on NaSbSe2 (β, NaCl type, high-temperature modification, Fm-3m): density 4.68 g/cm³ (directly measured, not X-ray density)."], "notes_on_the_results": {"notes": ["With a gap as narrow as this crystal's, r²SCAN+rVV10 can put the wrong valley lowest, as it does in Ge.", "Through its 6 Se, Na shares edges with 4 Na and 8 Sb, and corners with 4 Na (Na–Se–Na 173°) and 2 Sb. Through its 6 Se, Sb shares edges with 8 Na and 4 Sb, and corners with 2 Na and 4 Sb (Sb–Se–Sb 171°).", "Learned potentials relaxed some other structures of this formula and put them higher, and DFT didn't calculate them, so one may still be lower. The nearest are in space groups R-3m and I4_1/amd, and are estimated to lie about 25 and 35 meV per atom higher.", "The relaxed crystal is itself among the listed phases, one built by analogy with a form of NaSbS₂.", "No moments survive from a start with parallel spins.", "The band gap is indirect, from the zone-boundary point k = (0, 1, 0) to a point near k = (0.98, 0.01, −0.55). The least direct gap lies at the zone-boundary point k = (0, 1, 0). Here k is in the reciprocal axes of the conventional cell."], "on_the_method": {"known_error": "On compounds with a large volume per atom in our tests, it missed measured formation enthalpies by 0.06 eV per atom and volumes by 1.7% on average. Its competing phases and elements may have used any of our builds. Put on one zero, their energies agreed within 0.13 meV per atom in nine of ten, but about one magnetic run in fifty ended in another state."}}, "run_times": {"relaxation_and_ground_state": ["The learned potential PET-MAD, first guess at the structure, which DFT may not use (8 atoms): 15 s on 4 vCPUs (AMD EPYC).", "r²SCAN+rVV10 single point, 3 runs (8 atoms): from 6 s (60 k-points) to 33 s (200 k-points) on 4 vCPUs, summing to 51 s.", "r²SCAN+rVV10 relaxation (8 atoms, 100 k-points, 8 steps): 16 s on 16 vCPUs (Intel Xeon).", "r²SCAN+rVV10 single point with band energies (8 atoms, 120 k-points, bands at 174 k-points): 9 s on 16 vCPUs (AMD EPYC).", "r²SCAN+rVV10 single point with band energies, 5 runs (8 atoms, 120 k-points): from 8 s to 15 s (both of those: bands at 10 k-points) on 4 vCPUs (AMD EPYC), summing to 54 s.", "r²SCAN+rVV10+SOC single point with band energies (8 atoms, 60 k-points, bands at 14 k-points): 6 s on 16 vCPUs (AMD EPYC).", "Together these used 16 vCPU-minutes."]}}